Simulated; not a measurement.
{"formula": "Ti5AlSb2", "space_group": "I4/mcm", "property": "relaxed structure and formation energy", "method": {"name": "r²SCAN", "program": "dft", "known_error": "On compounds other than oxides and halides in our tests, it missed measured formation enthalpies by 0.06 eV per atom and volumes by 1.6% on average. Its competing phases and elements may have used one too. Put on one zero, their energies agreed within 0.13 meV per atom in nine of ten, but about one magnetic run in fifty ended in another state."}, "notes": ["A learned potential took the relaxation's first steps, and DFT finished it. No distortion of lower symmetry was looked for, except any that an order of spins or orbitals brings, so the crystal may be unstable against one.", "The values with spin–orbit coupling rest on a further run, with no atom moved. All the others leave it out.", "The hull is built from a list of measured and predicted phases of these elements, in the same method. Most of those were relaxed by a learned potential and then loosely by DFT, which in a few left the potential's cell as it was.", "In our tests the cohesive energies of 22 transition metals missed by 0.4 eV per atom on average, and a compound carries its elements' errors in proportion.", "The states at the Fermi level are averaged over about 0.1 eV.", "A label such as Ti1 counts that element's sites, in the structure's order.", "The formation energy is relative to ω-Ti (lower in r²SCAN than its usual form), fcc Al and rhombohedral Sb.", "Our list of phases has no other structure of this formula, so none was compared."], "structure": {"cell": {"a": 10.457, "c": 5.208}, "sites": [["Ti", "4b", 0, 0.5, 0.25], ["Ti", "16k", 0.0758, 0.2182, 0], ["Al", "4a", 0, 0, 0.25], ["Sb", "8h", 0.1633, 0.6633, 0]], "relaxed_in": "r²SCAN", "before_relaxation": {"source": "a calculated one from the Materials Cloud three-dimensional crystals database, as copied in the data set Massive Atomic Diversity", "space_group": "I4/mcm", "cell": {"a": 10.388, "c": 5.148}, "sites": [["Ti", "4b", 0, 0.5, 0.25], ["Ti", "16k", 0.0756, 0.2187, 0], ["Al", "4a", 0, 0, 0.25], ["Sb", "8h", 0.1638, 0.6638, 0]]}}, "values": {"formation_energy_eV_per_atom": -0.568, "energy_above_hull_meV_per_atom": 0, "cohesive_energy_eV_per_atom": 4.58, "band_gap_eV": 0.0, "states_at_fermi_level_per_eV_per_atom": 0.69, "unenhanced_sommerfeld_coefficient_mJ_per_K2_per_mol_of_atoms": 1.62, "density_g_per_cm3": 5.95, "volume_Å3_per_atom": 17.8, "magnetic_order": "none", "formation_energy_with_spin_orbit_eV_per_atom": -0.567, "band_gap_with_spin_orbit_eV": 0.0, "states_at_fermi_level_with_spin_orbit_per_eV_per_atom": 0.69, "dimensions_of_bonding": 3, "is_polar": false, "nearest_neighbours_Å": {"Al–Al": 2.6, "Ti–Ti": 2.6, "Ti–Al": 2.74, "Ti–Sb": 2.74}, "neighbours": {"Ti1": "10 Ti (2 at 2.60 and 8 at 3.32 Å) and 4 Sb at 2.74 Å", "Ti2": "2 Al at 2.74 Å, 4 Sb (2 at 2.79 and 2 at 3.03 Å) and 9 Ti at 3.05 to 3.42 Å", "Al": "2 Al at 2.60 Å and 8 Ti at 2.74 Å", "Sb": "10 Ti (2 at 2.74, 4 at 2.79 and 4 at 3.03 Å)"}, "shortest_distances_of_other_pairs_Å": {"Sb–Sb": 3.66}, "lowest_mixture_of_other_formulas": [{"formula": "Ti10AlSb5", "space_group": "I422", "share_of_atoms": 0.8, "formation_energy_eV_per_atom": -0.577, "structure_is_by_analogy": true}, {"formula": "Ti3Al", "space_group": "P6_3/mmc", "share_of_atoms": 0.1, "formation_energy_eV_per_atom": -0.296, "structure_is_from": "the Materials Project"}, {"formula": "TiAl", "space_group": "P4/mmm", "share_of_atoms": 0.1, "formation_energy_eV_per_atom": -0.444, "structure_is_from": "the Materials Project"}], "energy_above_that_mixture_meV_per_atom": -33}, "notes_on_the_results": {"notes": ["The relaxed crystal is itself among the listed phases, one from OQMD.", "No lower state came from starting with parallel or opposed spins. The first, coarse run had moments, which died in the relaxation."]}, "run_times": {"relaxation_and_ground_state": ["r²SCAN single point, 8 runs (16 atoms): from 9 s (160 k-points, light settings) to 33 s (160 k-points, spin-polarised, light settings) on 4 vCPUs (AMD EPYC), summing to 2.4 min.", "r²SCAN single point, 4 runs (32 atoms, spin-polarised, light settings): from 20 s (80 k-points) to 58 s (96 k-points) on 16 vCPUs (AMD EPYC), summing to 2.1 min.", "r²SCAN relaxation, 2 runs (16 atoms, 160 k-points, spin-polarised, 5 steps): 17 to 18 s each on 16 vCPUs (AMD EPYC).", "r²SCAN single point with band energies (16 atoms, 160 k-points, bands at 129 k-points): 19 s on 16 vCPUs (AMD EPYC).", "r²SCAN single point with density of states (16 atoms, 81 k-points, 648-point k-mesh for the density of states): 8 s on 16 vCPUs (AMD EPYC).", "r²SCAN+SOC single point with density of states (16 atoms, 81 k-points, 648-point k-mesh for the density of states): 33 s on 16 vCPUs (AMD EPYC).", "Together these used 69 vCPU-minutes."]}}